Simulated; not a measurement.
{"formula": "NiP2O7", "space_group": "P2_1", "property": "a calculation that gave no result", "of": {"calculation": "a switching path"}, "method": {"name": "a switching path, for the crystal as relaxed in r²SCAN+U (U = 2.4 eV on Ni)", "program": "The DFT code for the ground state"}, "notes": ["The remaining notes are on the crystal's structure and ground state.", "In a compound of low-spin Fe, Co or Ni without moments, the gap in r²SCAN+U can be too wide as well as too narrow."], "caution": "The crystal's structure or ground state is in some doubt; see the notes after the results.", "structure": {"cell": {"a": 4.621, "b": 7.582, "c": 6.729, "beta": 105.83}, "sites": [["Ni", "2a", 0.2213, 0, 0.2282], ["P", "2a", 0.2255, 0.7323, 0.6005], ["P", "2a", 0.3892, 0.3213, 0.008], ["O", "2a", -0.0584, 0.6932, 0.6678], ["O", "2a", 0.1497, 0.4623, 0.9625], ["O", "2a", 0.1103, 0.8353, 0.4013], ["O", "2a", 0.2825, 0.1308, 0.0108], ["O", "2a", 0.4238, 0.8679, 0.7619], ["O", "2a", 0.4122, 0.5672, 0.5885], ["O", "2a", 0.4019, 0.8119, 0.1335]], "relaxed_in": "r²SCAN+U (U = 2.4 eV on Ni)", "starting_structure": "a calculated one from the Alexandria database"}, "ground_state": {"method": "r²SCAN+U", "program": "dft", "energy_above_hull_meV_per_atom": 193, "magnetic_order": "none"}, "notes_on_the_results": {"notes": ["The polarisation would be the change from a reference, a non-polar structure halfway to the reversed crystal, and each near one that DFT was given couldn't be relaxed, or changed too far as it relaxed. The search went on to far references, which take a large shear, or a shift of over 1.2 Å for some atom or 0.56 Å as a root mean square, but any that DFT was given couldn't be relaxed, or changed too far as it relaxed. Of six far references that were found, DFT was given only the one that a learned potential, PET-OMat, chose after relaxing each itself. No value here is the potential's.", "The remaining notes are on the crystal's structure and ground state.", "The crystal's relaxation moved far from the starting structure."]}, "run_times": {"this_calculation": ["r²SCAN+U relaxation, 4 runs (20 atoms): from 8 s (96 k-points, 2 steps) to 27 s (48 k-points, 18 steps) on 16 vCPUs (AMD EPYC), summing to 65 s.", "r²SCAN+U single point, 2 runs (20 atoms): 12 s (180 k-points) and 12 s (210 k-points) on 16 vCPUs (AMD EPYC).", "The learned potential PET-OMat, screening of polarisation-switching paths (20 atoms, 6 paths): 39 s on 4 vCPUs (Intel Xeon).", "Together these used 26 vCPU-minutes."]}}